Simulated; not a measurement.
{"formula": "SrHfO3", "space_group": "Pnma", "property": "the gap in a hybrid whose exact exchange follows the crystal's screening at every distance", "method": {"name": "a range-separated dielectric-dependent hybrid, starting from the crystal as relaxed in r²SCAN", "program": "dft", "run_in": "DD-RSH-CAM with spin–orbit coupling", "in_general": "DD-RSH-CAM (Chen et al., 2018, Phys. Rev. Materials 2, 073803) has full exact exchange at short range, and at long range a share 1/ε∞, by r²SCAN. Elements beyond Ni bring spin–orbit coupling, except beside some lanthanides. Zero-point motion is omitted. On 37 semiconductors without O or Cu, at measured cells, its mean error was 0.16 eV, and plain HSE06's 0.22. Many oxides' gaps are 0.5 to 1 eV too wide. The DFT code gives the permittivity, the screening and the levels. Our own scripts fit the range, and find the band edges, taking levels between the k-mesh's points from a like hybrid of shorter range.", "caveats": ["Where a band edge is made of d levels whose shell isn't full, DD-RSH-CAM's gap can be far too wide: by 1 to 3 eV in the monoxides from MnO to NiO (Liu et al., 2020, J. Phys.: Condens. Matter 32, 015502). In our tests it is 0.7 eV too wide in TiO₂, whose shell is empty, and in LiCoO₂, whose cobalt has no moment, it is 6.5 eV where HSE06 gives 4.2."]}, "notes": ["The DFT code calculated the crystal as relaxed in r²SCAN, with no atom moved, and made its orbitals self-consistent in the dielectric-dependent hybrid DD-RSH-CAM. Here its share of exact exchange falls from 100% at short range to 24.5% at long range, and the rest is PBE's. The share is half way down when two electrons are 0.33 Å apart.", "Where a band edge is made of d levels whose shell isn't full, DD-RSH-CAM's gap can be far too wide: by 1 to 3 eV in the monoxides from MnO to NiO (Liu et al., 2020, J. Phys.: Condens. Matter 32, 015502). In our tests it is 0.7 eV too wide in TiO₂, whose shell is empty, and in LiCoO₂, whose cobalt has no moment, it is 6.5 eV where HSE06 gives 4.2."], "structure": {"cell": {"a": 5.798, "b": 8.164, "c": 5.768}, "sites": [["Sr", "4c", 0.0264, 0.25, 0.4943], ["Hf", "4a", 0, 0, 0], ["O", "4c", 0.4849, 0.25, 0.5694], ["O", "8d", 0.2176, 0.5365, 0.7175]], "relaxed_in": "r²SCAN", "starting_structure": "a calculated one from the Materials Project"}, "values": {"band_gap_by_DD-RSH-CAM_in_eV": 7.18, "excess_of_the_least_direct_gap_over_the_band_gap_by_DD-RSH-CAM_in_eV": 0.03, "electronic_permittivity_by_r²SCAN": 4.08, "inverse_range_of_the_screening_in_Å⁻¹": 1.43}, "notes_on_the_results": {"notes": ["The share at long range is the inverse of the electronic permittivity, which by perturbation theory in r²SCAN is 4.08, the mean of the principal values 4.07, 4.07 and 4.10.", "The inverse range, μ = 1.43 Å⁻¹, is fitted to the screening, as calculated at 1124 wavevectors in the random-phase approximation on r²SCAN's bands.", "Band gap in DD-RSH-CAM, with spin–orbit coupling: 7.18 eV, indirect, from the zone-boundary point k = (0.5, 0, 0.5) to Γ. The least direct gap is 7.21 eV, at Γ. Without the coupling the band gap is 7.22 eV. Here k is in the reciprocal axes of the conventional cell."]}, "run_times": {"this_calculation": ["r²SCAN DFPT permittivity and Born charges with their ground state (20 atoms, 36 k-points, further k-points of its own for the field's response): 71 s on 4 vCPUs (AMD EPYC).", "RPA@r²SCAN dielectric matrix at one q-point with its ground state (20 atoms, 2 k-points, 1,139 empty bands, 150 eV screening cutoff): 16 s on 16 vCPUs (AMD EPYC).", "DD-RSH-CAM single point (20 atoms, 24 k-points): 60 s on 16 vCPUs (AMD EPYC).", "DD-RSH-CAM's screened stand-in single point with band energies (20 atoms, 24 k-points, bands at 5 k-points): 2.7 min on 16 vCPUs (Intel Xeon).", "DD-RSH-CAM+SOC single point (20 atoms, 24 k-points): 6.2 min on 16 vCPUs (AMD EPYC).", "DD-RSH-CAM's screened stand-in+SOC single point with band energies (20 atoms, 24 k-points, bands at 1 k-point): 7.0 min on 32 vCPUs (AMD EPYC).", "Together these used 6.5 vCPU-hours."]}}